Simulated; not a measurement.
{"formula": "HfSnS4", "space_group": "P2/m", "property": "orbital make-up of the electronic states", "method": {"name": "r²SCAN+rVV10, with Löwdin's projections of the states", "program": "our DFT code", "known_error": "In our tests on 61 crystals, our DFT code and VASP agreed within 0.05 eV on a centre and 1 point on a share nine times in ten, but another choice of orbitals often changes a share by 10 to 60% of itself, and typically moves a centre by 0.1 eV, or by 0.3 for an early metal's d and 0.7 for a metal's p."}, "notes": ["Our DFT code projects the states on free atoms' orbitals, made orthogonal by Löwdin's method, and our own script averages over energy, so counts and shares are approximate.", "A shell's centre is the mean energy of the middle 80% of its filled states, over all its element's atoms, and its marks are the means around their 10% and 90% points. Its count includes its share of the bonds, so a formally empty shell has one too.", "Energies are from the valence-band top, and states are counted down to −17 eV. A shell may have gaps between its marks, so its centre is a mean and needn't be a level. Weight in a distant band can pull a mark far out, and the centre too.", "The shares of the highest filled and the lowest empty state are means over any states that are degenerate with them. Those within 0.3 eV can differ, since a flatter band nearby can outweigh that state.", "The rest of the states lies in shells that aren't named, such as most elements' outer s, or in no orbital, as between the atoms. Most metals' empty p shells aren't projected on, so their neighbours' counts and shares take in part of that weight.", "These states are calculated without spin–orbit coupling, which would split Hf 5d and Sn 5p."], "caution": "The crystal's structure or ground state is in some doubt; see the notes after the results.", "values": {"filled_shells": {"Hf 5d": {"electrons_per_atom": 2.5, "centre_eV": null, "lower_mark_eV": null, "upper_mark_eV": -1.4}, "Sn 5s": {"electrons_per_atom": 1.1, "centre_eV": -8.04, "lower_mark_eV": -13.7, "upper_mark_eV": -5.5}, "Sn 5p": {"electrons_per_atom": 2.0, "centre_eV": null, "lower_mark_eV": null, "upper_mark_eV": -2.4}, "S 3p": {"electrons_per_atom": 4.6, "centre_eV": -2.23, "lower_mark_eV": -4.6, "upper_mark_eV": -0.7}}, "shares_within_0.3_eV_of_the_valence_band_top_percent": {"S 3p": 96, "Hf 5d": 1, "the rest": 2}, "shares_within_0.3_eV_of_the_conduction_band_bottom_percent": {"Hf 5d": 35, "Sn 5s": 33, "S 3p": 27, "Sn 5p": 1, "the rest": 4}, "shares_of_the_highest_filled_state_percent": {"S 3p": 97, "the rest": 2}, "shares_of_the_lowest_empty_state_percent": {"Hf 5d": 37, "Sn 5s": 34, "S 3p": 26, "the rest": 4}}, "structure": {"cell": {"a": 6.377, "b": 3.636, "c": 5.933, "beta": 91.24}, "sites": [["Hf", "1a", 0, 0, 0], ["Sn", "1e", 0.5, 0.5, 0], ["S", "2m", 0.3311, 0, 0.7555], ["S", "2n", 0.1645, 0.5, 0.2454]], "relaxed_in": "r²SCAN+rVV10", "starting_structure": "a calculated one from the Alexandria database"}, "ground_state": {"method": "r²SCAN+rVV10", "program": "our DFT code", "energy_above_hull_meV_per_atom": 60, "magnetic_order": "none"}, "notes_on_the_results": {"notes": ["Part of Hf 5d lies far down, among the s bands, which pull its lower mark down to −11.8 eV, and can pull its centre too, which comes out at −3.81 eV, so neither is given as a value.", "Part of Sn 5p lies far down, among the s bands, which pull its lower mark down to −12.8 eV, and can pull its centre too, which comes out at −6.19 eV, so neither is given as a value.", "The remaining notes are on the crystal's structure and ground state.", "In r²SCAN+rVV10, a gap as narrow as this crystal's is often half the real one, or less."]}, "run_times": {"this_property": ["Our DFT code, r²SCAN+rVV10 single point with density of states (6 atoms, 200 k-points, 1,350-point k-mesh for the density of states): 13 s on 16 vCPUs (AMD EPYC)."]}}